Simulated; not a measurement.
{"formula": "MgHf5Rh6", "space_group": "Immm", "property": "orbital make-up of the electronic states", "method": {"name": "r²SCAN, with Löwdin's projections of the states", "program": "our DFT code", "known_error": "In our tests on 61 crystals, our DFT code and VASP agreed within 0.05 eV on a centre and 1 point on a share nine times in ten, but another choice of orbitals often changes a share by 10 to 60% of itself, and typically moves a centre by 0.1 eV, or by 0.3 for an early metal's d and 0.7 for a metal's p."}, "notes": ["Our DFT code projects the states on free atoms' orbitals, made orthogonal by Löwdin's method, and our own script averages over energy, so counts and shares are approximate.", "A shell's centre is the mean energy of the middle 80% of its filled states, over all its element's atoms, and its marks are the means around their 10% and 90% points. Its count includes its share of the bonds, so a formally empty shell has one too.", "Energies are from the Fermi level, and states are counted down to −12 eV, or −17 for Hf 5d. A shell may have gaps between its marks, so its centre is a mean and needn't be a level. Weight in a distant band can pull a mark far out, and the centre too.", "Densities of states are of both spins, and are converged to about 5%, except beside narrow peaks and in dips. Those at the Fermi level are averaged over about 0.1 eV, so beside a steep edge they take in its tail.", "The rest of the states lies in shells that aren't named, such as most elements' outer s, or in no orbital, as between the atoms. Most metals' empty p shells aren't projected on, so their neighbours' counts and shares take in part of that weight.", "These states are calculated without spin–orbit coupling, which would split Hf 5d."], "structure": {"cell": {"a": 4.636, "b": 6.266, "c": 13.973}, "sites": [["Mg", "2a", 0, 0, 0], ["Hf", "2d", 0.5, 0, 0.5], ["Hf", "4i", 0, 0, 0.3345], ["Hf", "4j", 0.5, 0, 0.1613], ["Rh", "4h", 0, 0.2426, 0.5], ["Rh", "8l", 0, 0.2534, 0.1716]], "relaxed_in": "r²SCAN", "starting_structure": "a calculated one from the Alexandria database"}, "values": {"filled_shells": {"Hf 5d": {"electrons_per_atom": 2.9, "centre_eV": -3.35, "lower_mark_eV": -5.1, "upper_mark_eV": -0.8}, "Rh 4d": {"electrons_per_atom": 8.3, "centre_eV": -3.32, "lower_mark_eV": -4.8, "upper_mark_eV": -1.8}}, "states_at_the_fermi_level_per_eV_per_atom": 0.59, "mean_states_per_eV_per_atom_in_ranges_from_the_fermi_level": {"−1.5 to 0 eV": 0.39, "−0.3 to 0 eV": 0.65, "0 to 0.3 eV": 0.63, "0 to 1.5 eV": 0.9}, "shares_at_the_fermi_level_percent": {"Rh 4d": 41, "Hf 5d": 40, "the rest": 19}, "states_at_the_fermi_level_per_eV_per_atom_of_its_element": {"Hf 5d": 0.57, "Rh 4d": 0.48}}, "ground_state": {"method": "r²SCAN", "program": "our DFT code", "energy_above_hull_meV_per_atom": 41, "magnetic_order": "none"}, "notes_on_the_results": {"notes": ["Within 1.5 eV of the Fermi level the density of states, per eV and atom and averaged over about 0.1 eV, is highest (1.11) at +1.45 eV. Within 1.5 eV of the Fermi level it is lowest (0.19) at −0.90 eV."]}, "run_times": {"this_property": ["Our DFT code, r²SCAN single point with density of states (12 atoms, 8×8×8 k-mesh, 15×15×15 k-mesh for the density of states): 2.2 min on 16 vCPUs (Intel Xeon)."]}}